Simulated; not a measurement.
{"formula": "TiNiIrPt", "space_group": "Pmmm", "property": "relaxed structure and formation energy", "method": {"name": "r²SCAN", "program": "dft", "known_error": "On magnetic metals in our tests, it missed measured formation enthalpies by 0.08 eV per atom and volumes by 2% on average. Its competing phases and elements may have used any of our builds. Put on one zero, their energies agreed within 0.13 meV per atom in nine of ten, but about one magnetic run in fifty ended in another state."}, "notes": ["A learned potential took the relaxation's first steps, and DFT finished it. No distortion of lower symmetry was looked for, except any that an order of spins or orbitals brings, so the crystal may be unstable against one.", "The values with spin–orbit coupling rest on a further run, with no atom moved and the spins started along c. All the others leave it out.", "The hull is built from a list of measured and predicted phases of these elements, in the same method. Most of those were relaxed by a learned potential and then loosely by DFT, which in a few left the potential's cell as it was.", "In our tests the cohesive energies of 22 transition metals missed by 0.4 eV per atom on average, and a compound carries its elements' errors in proportion.", "The states at the Fermi level are averaged over about 0.1 eV.", "The formation energy is relative to ω-Ti (lower in r²SCAN than its usual form), ferromagnetic fcc Ni, fcc Ir and fcc Pt.", "Our list of phases has no other structure of this formula, so none was compared.", "r²SCAN can give a metal moments that are too large, or that the real one lacks, and can choose the wrong order."], "structure": {"cell": {"a": 3.657, "b": 3.805, "c": 3.929}, "sites": [["Ti", "1a", 0, 0, 0], ["Ni", "1g", 0, 0.5, 0.5], ["Ir", "1f", 0.5, 0.5, 0], ["Pt", "1d", 0.5, 0, 0.5]], "relaxed_in": "r²SCAN", "before_relaxation": {"source": "a calculated one from the Alexandria database", "space_group": "Pmmm", "cell": {"a": 3.705, "b": 3.839, "c": 3.931}, "sites": [["Ti", "1a", 0, 0, 0], ["Ni", "1g", 0, 0.5, 0.5], ["Ir", "1f", 0.5, 0.5, 0], ["Pt", "1d", 0.5, 0, 0.5]]}}, "values": {"formation_energy_eV_per_atom": -0.756, "energy_above_hull_meV_per_atom": 2, "cohesive_energy_eV_per_atom": 6.29, "band_gap_eV": 0.0, "states_at_fermi_level_per_eV_per_atom": 0.34, "unenhanced_sommerfeld_coefficient_mJ_per_K2_per_mol_of_atoms": 0.81, "density_g_per_cm3": 15.0, "volume_Å3_per_atom": 13.67, "magnetic_order": "ferromagnetic", "kind_of_order_is_decided_in_this_method": true, "net_moment_μB_per_formula_unit": 0.71, "formation_energy_with_spin_orbit_eV_per_atom": -0.749, "band_gap_with_spin_orbit_eV": 0.0, "states_at_fermi_level_with_spin_orbit_per_eV_per_atom": 0.36, "dimensions_of_bonding": 3, "is_polar": false, "nearest_neighbours_Å": {"Ni–Pt": 2.64, "Ti–Ir": 2.64}, "neighbours": {"Ti": "4 Ir at 2.64 Å, 4 Pt at 2.68 Å and 4 Ni at 2.73 Å [cuboctahedron]", "Ni": "4 Pt at 2.64 Å, 4 Ir at 2.68 Å and 4 Ti at 2.73 Å [cuboctahedron]", "Ir": "4 Ti at 2.64 Å, 4 Ni at 2.68 Å and 4 Pt at 2.73 Å [cuboctahedron]", "Pt": "4 Ni at 2.64 Å, 4 Ti at 2.68 Å and 4 Ir at 2.73 Å [cuboctahedron]"}, "shortest_distances_of_other_pairs_Å": {"Ti–Ti": 3.66, "Ni–Ni": 3.66, "Ir–Ir": 3.66, "Pt–Pt": 3.66}, "lowest_mixture_of_other_formulas": [{"formula": "Ti2Ir5Pt", "space_group": "Pbam", "share_of_atoms": 0.4, "formation_energy_eV_per_atom": -0.819, "structure_is_by_analogy": true}, {"formula": "TiNi2Pt", "space_group": "Cmcm", "share_of_atoms": 0.4, "formation_energy_eV_per_atom": -0.666, "structure_is_by_analogy": true}, {"formula": "TiNiPt2", "space_group": "P4/mmm", "share_of_atoms": 0.2, "formation_energy_eV_per_atom": -0.821, "structure_is_from": "Alexandria"}], "energy_above_that_mixture_meV_per_atom": 2}, "run_times": {"relaxation_and_ground_state": ["The learned potential PET-OMat, first guess at the structure, which DFT may not use (4 atoms): 8 s on 4 vCPUs (AMD EPYC).", "r²SCAN single point, 13 runs: from 7 s (4 atoms, 150 k-points, spin-polarised) to 27 s (8 atoms, 294 k-points, spin-polarised, light settings) on 4 vCPUs (AMD EPYC), summing to 3.0 min.", "r²SCAN single point, 3 runs (spin-polarised): from 14 s (8 atoms, 800 k-points) to 98 s (16 atoms, 1,014 k-points) on 16 vCPUs, summing to 2.1 min.", "r²SCAN relaxation, 6 runs (spin-polarised): from 10 s (4 atoms, 686 k-points, 5 steps) to 1.9 min (16 atoms, 1,014 k-points, 4 steps) on 16 vCPUs (AMD EPYC), summing to 3.3 min.", "r²SCAN single point, 3 runs (8 atoms, spin-polarised, light settings): from 24 s to 46 s (both of those: 320 k-points) on 4 vCPUs (AMD EPYC), summing to 1.7 min.", "r²SCAN single point with band energies (4 atoms, 4,056 k-points, bands at 618 k-points, spin-polarised): 22 s on 16 vCPUs (AMD EPYC).", "r²SCAN single point with density of states (4 atoms, 2,662 k-points, spin-polarised): 18 s on 16 vCPUs (AMD EPYC).", "r²SCAN+SOC single point with density of states (4 atoms, 2,662 k-points): 34 s on 16 vCPUs (AMD EPYC).", "Together these used 2.1 vCPU-hours."]}}